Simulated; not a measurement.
{"formula": "MgNH", "space_group": "P6/m", "property": "point defect", "of": {"defect": "Zn on Mg's site", "site": ["Mg", "6k", 0.1342, 0.7181, 0.5]}, "method": {"name": "HSE06 supercell at one k-point, with the atoms held where r²SCAN left them after a search in PBEsol, and corrected for its size", "program": "VASP 6.6.1, with our DFT code for the band gap and the permittivities, and pydefect 0.10.1 for the correction", "known_error": "This sort of defect wasn't checked systematically, but donors' levels deeper than 0.1 eV were 0.3 eV from measured ones on average, and anion vacancies' 0.5 eV; it binds localised holes less deeply than our study in r²SCAN, by up to 2 eV in the widest gaps."}, "notes": ["An electron that might trap itself beside it wasn't sought.", "The remaining notes are on the crystal's structure and ground state.", "A real form can lie above another if it is made at high pressure or temperature. DFT can also misrank two forms, as r²SCAN puts rutile above anatase, and hcp Co above bcc.", "The gap in r²SCAN is typically 20 to 30% too narrow, by our tests."], "caution": "Some of these results are doubtful; see the notes after them.", "values": {"stable_charges": null, "transition_levels": null}, "structure": {"cell": {"a": 11.551, "c": 3.683}, "sites": [["Mg", "6j", 0.0709, 0.4269, 0], ["Mg", "6k", 0.1342, 0.7181, 0.5], ["N", "6j", 0.1376, 0.632, 0], ["N", "6k", 0.0756, 0.3459, 0.5], ["H", "6j", 0.2377, 0.6649, 0], ["H", "6k", 0.0571, 0.2493, 0.5]], "relaxed_in": "r²SCAN", "starting_structure": "a measured one from the Crystallography Open Database"}, "ground_state": {"method": "r²SCAN", "program": "our DFT code", "energy_above_hull_meV_per_atom": 6, "magnetic_order": "none"}, "notes_on_the_results": {"notes": ["Charges from +4 to −2 were calculated, in a supercell of 108 atoms whose images lie 11.0 Å apart. There, at one mean-value k-point, away from Γ, VASP relaxed 26 defect structures with PBEsol, and then, with r²SCAN, the best at each charge that the defect held. A relaxation stops, often at its first step in the second functional, once it is predicted to gain under 4 meV more in the first or 8 meV in the second, and that gain is counted. One that runs out of steps may have up to 50 meV left. The size correction (after Kumagai and Oba) uses a static permittivity of 5.3 to 7.4 by axis. Of two sites it is on the one that is lowest at a charge of 0, by 0.03 eV in PBEsol. Its other charges were started only there, and on another site its levels may differ.", "VASP then ran HSE06 on four of the defect's structures and on the perfect cell, with the atoms held. Those are the states that were stable in r²SCAN or might become so, and the hybrid hasn't tested any other charge. The valence-band top is the perfect cell's highest level, moved by r²SCAN's step from its k-point to the true top, and the gap of 3.5 eV is HSE06's by our DFT code.", "Its levels in HSE06 aren't settled, since the study in r²SCAN, with self-interaction taken out, traps a hole on it, and the hybrid binds it less than that study does, and by under 0.6 eV if at all, on a structure from that study.", "Counting from the valence-band top, the study from r²SCAN's energies, in the same gap, has (+1/0) at 0.61 eV. That study's energy at a charge of +1 isn't plain r²SCAN's, whose self-interaction tends to spread a carrier. The trapped hole's energy is taken from its orbital, as calculated in the same structure without that carrier.", "These further numbers aren't settled. By HSE06's own states, at +3, +2, +1 and 0, the metastable (+1/0) lies 0.01 eV above the valence-band top, (+3/+2) lies 0.26 eV above the valence-band top and (+2/0) lies 0.27 eV above the valence-band top.", "The remaining notes are on the crystal's structure and ground state.", "The crystal lies 6 meV per atom above another structure of this formula, one from our own calculations in space group Pnma."]}, "run_times": {"this_property": ["Our DFT code, r²SCAN single point (36 atoms, 24 k-points): 11 s on 4 vCPUs (Intel Xeon).", "Our DFT code, HSE06 single point with band energies (36 atoms, 24 k-points, bands at 4 k-points): 2.4 min on 16 vCPUs (Intel Xeon).", "Our DFT code, r²SCAN single point with band energies (36 atoms, 72 k-points, bands at 4 k-points): 7 s on 16 vCPUs (AMD EPYC).", "Our DFT code, r²SCAN DFPT Γ-point phonons, permittivity and Born charges with their ground state (36 atoms, 72 k-points, further k-points of its own for the field's response): 1.7 min on 16 vCPUs (AMD EPYC).", "pydefect, finite-size charge corrections, 33 runs: 2 to 7 s each on 4 vCPUs, summing to 99 s.", "Its runs, timed or not, include those on the perfect crystal, and the semilocal search for the defect's structures."]}}